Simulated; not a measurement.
{"formula": "CuGaOS", "space_group": "P2_1/c", "property": "point defect", "of": {"defect": "N on O's site"}, "method": {"name": "HSE06 supercell at one k-point, with the atoms held where r²SCAN left them after a search in PBEsol, and corrected for its size", "program": "VASP 6.6.1, with our DFT code for the band gap and the permittivities, and pydefect 0.10.1 for the correction"}, "notes": ["Charges from +1 to −1 were calculated, in a supercell of 64 atoms whose images lie 10.5 Å apart. There, at one mean-value k-point, away from Γ, VASP relaxed eight defect structures with PBEsol, and then, with r²SCAN, the best at each charge that the defect held. A relaxation stops, often at its first step in the second functional, once it is predicted to gain under 4 meV more in the first or 8 meV in the second, and that gain is counted. One that runs out of steps may have up to 50 meV left. The size correction (after Kumagai and Oba) uses a static permittivity of 8.4 to 11.0 by axis, from our DFT code's perturbation theory with r²SCAN. That functional gives this crystal a direct gap of only 0.44 eV, so the permittivity is a rough one, from a coarse k-mesh that avoids the points of high symmetry.", "Only the nearest neighbours are listed, so longer bonds may be left out.", "A shallow level's depth isn't the hybrid's own, since the model takes its mass and permittivity from the study in r²SCAN.", "The remaining notes are on the crystal's structure and ground state.", "r²SCAN puts Cu's and Ag's filled d levels too high, so such a compound's gap is typically 0.6 to 1.1 eV too narrow, and can close."], "caution": "Some of these results are doubtful; see the notes after them.", "values": {"host_band_gap_eV": 1.34, "stable_charges": [0, -1], "transition_levels": [{"charges": "0/-1", "above_valence_band_eV": 0.13, "below_conduction_band_eV": 1.21, "kind": "shallow acceptor"}]}, "structure": {"cell": {"a": 8.685, "b": 5.255, "c": 5.884, "beta": 86.36}, "sites": [["Cu", "4e", 0.0231, 0.2452, 0.4938], ["Ga", "4e", 0.3911, 0.0846, 0.6725], ["O", "4e", 0.468, 0.1907, 0.3785], ["S", "4e", 0.1461, 0.5139, 0.2384]], "relaxed_in": "r²SCAN", "starting_structure": "a calculated one from the Open Quantum Materials Database"}, "ground_state": {"method": "r²SCAN", "program": "our DFT code", "energy_above_hull_meV_per_atom": 90, "magnetic_order": "none"}, "notes_on_the_results": {"notes": ["VASP then ran HSE06 on two of the defect's structures and on the perfect cell, with the atoms held. Those are the states that were stable in r²SCAN or might become so, and the hybrid hasn't tested any other charge. The valence-band top is the perfect cell's highest level, moved by r²SCAN's step from its k-point to the true top, and the gap of 1.3 eV is HSE06's by our DFT code.", "As the Fermi level rises through the gap, the defect's charge goes from 0 to −1. (0/−1) is shallow: no deeper state of its hole was found, and a hydrogen-like model with a calculated band mass of 0.82 free-electron masses binds it by roughly 0.13 eV. No positive state was found to be stable in the gap.", "Counting from the valence-band top, the study from r²SCAN's energies, in the same gap, has (0/−1) shallow, about 0.13 eV from the valence-band top by a hydrogen-like model.", "At a charge of −1, it has 3 Ga at 1.82 to 1.88 Å, where O had 3 Ga at 1.85 to 1.91 Å, and lies 0.3 Å off the site.", "In HSE06 some of the charge is in a band at a charge of 0, so that state is left out.", "These further numbers aren't settled. A state at a charge of 0 isn't counted, since some of the charge is in a band. If it is counted, then by HSE06's own states, at 0 and −1, (0/−1) lies 0.26 eV above the valence-band top. The energy of so spread a hole depends on the cell. At its one k-point, the perfect crystal's highest filled level lies 0.07 eV below the valence-band top, and the hole gains up to 0.12 eV by exchange with itself."], "on_the_method": {"known_error": "Only two deep acceptors' levels were checked, which were 0.06 and 0.13 eV deeper than measured."}}, "run_times": {"this_property": ["Our DFT code, r²SCAN single point (16 atoms, 36 k-points): 6 s on 4 vCPUs (AMD EPYC 9R45).", "Our DFT code, HSE06 single point (16 atoms, 75 k-points): 1.7 min on 16 vCPUs (Intel Xeon).", "Our DFT code, r²SCAN single point with band energies (16 atoms, 80 k-points, bands at 4 k-points): 20 s on 4 vCPUs (Intel Xeon).", "Our DFT code, r²SCAN DFPT permittivity and Born charges with their ground state (16 atoms, 32 k-points): 90 s on 16 vCPUs (AMD EPYC).", "Our DFT code, r²SCAN DFPT Γ-point phonons with their ground state (16 atoms, 32 k-points): 19 min on 16 vCPUs (Intel Xeon).", "pydefect, finite-size charge corrections, 8 runs: 2 to 4 s each on 4 vCPUs, summing to 27 s.", "Its runs, timed or not, include those on the perfect crystal, and the semilocal search for the defect's structures."]}}